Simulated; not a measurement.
{"material": "amorphous SiO₂/largely crystalline HfO₂ with an oxide layer of 75% Be and 25% Ta", "family": "dipole layers between amorphous silica and largely crystalline hafnia", "design": {"dopant": "Be", "codopant": "Ta", "share": 25}, "added_cations_1e14_per_cm2": {"Be": 5.44, "Ta": 1.81}, "method": "Learned potentials made this structure. NEP89 quenched the two films, and PET-MAD relaxed them, and then, with every mass set to 25 u, melted the middle of the stack at 5000 K, held it at 3200 K for 4.5 ps, cooled it to 1400 K in 9 ps and then to 100 K, and relaxed it. r²SCAN at 500 eV (PAW, Γ point, dipole correction) then relaxed it for up to 12 steps, towards 0.12 eV/Å. Atoms tagged 0 stayed where the potentials put them, and those tagged 2 moved as one body. The undoped stacks' and crystalline oxides' values were calculated beforehand in the DFT code, with the same PAW files. A threshold shift is the vacuum step of a blank, which is the same stack with a layer of HfO₂, less this stack's.", "check_against_measurements": "This method missed its check: for six elements, differences between mean shifts were 0.32 V off, where 0.25 was allowed and predicting no change gives 0.44. That supports a large change's direction, and not its size. The other quantities are unchecked. No measured shift was compared for Be.", "limits": "There is no silicon channel, gate metal or fixed charge, and the layer was put at the interface by hand. The potentials have no explicit long-range electrostatics. PET-MAD's energies favour large dipoles more than r²SCAN's do, so it probably exaggerates differences between layers. The slab's free faces can set its gap. The melt's height is fixed by an assumed volume for each oxide, which the added thickness mostly repeats.", "note": "This is one small glass. Its step scatters from glass to glass by 0.6 to 1.2 V, depending on the layer, so only the mean of many is a prediction. A state's shares are as the DFT code divides it among the atoms, and another division would give other shares.", "zero_of_the_shifts": "The blank only adds HfO₂ to HfO₂, which should shift nothing, yet its vacuum step lies 0.26 ± 0.05 V from that of the stack with no layer, for an unknown cause. So the zero of these shifts is unsure by about that much, and those from the blank were mostly more negative than the measured ones.", "threshold_shift_of_all_cells_V": {"mean": 0.172, "standard_error": 0.075, "cells": 128, "mean_from_the_stack_with_no_layer": 0.437}, "r2SCAN": {"vacuum_step_hafnia_less_silica_eV": -2.333, "slab_gap_eV": 3.806, "highest_filled_state_shares": {"Si": 0.03, "O": 0.95, "Hf": 0.0, "Be": 0.02, "Ta": 0.0}, "lowest_empty_state_shares": {"Si": 0.01, "O": 0.36, "Hf": 0.2, "Be": 0.0, "Ta": 0.44}, "threshold_shift_V": 0.42, "largest_force_left_eV_per_angstrom": 1.174, "dopants": {"Be": {"effective_coordination_number": 2.8, "oxygen_bond_angstrom": 1.543, "share_of_its_oxygens_on_Si": 0.86, "share_of_its_oxygens_on_Hf": 0.21}, "Ta": {"effective_coordination_number": 4.75, "oxygen_bond_angstrom": 1.911, "share_of_its_oxygens_on_Si": 0.36, "share_of_its_oxygens_on_Hf": 0.73}}, "Si_O_Si_bridges": 38, "oxygens_on_one_Si": 20, "O_O_bonds": 0}, "structure_from_the_learned_potentials": {"cell_angstrom": [10.5, 10.5, 28.0], "elements": "Si Si O O O O Si Si O Si Si Si O O Si O O O O O Si Si Si O Si Si O O Si Si O Si O O O O O Si Si O O O O O O O O O O O Si O Si O O O Si O O O Si O O O O O O O O Si Si O O O O O O O O Hf Hf O Hf Hf O O Hf O O Hf Hf O O O Hf O O O O O O O Hf O O Hf Hf Hf Hf O O Hf Hf O O O Hf Hf O O O O O O Hf O O Hf Hf O O O O Hf O O Hf O O O Hf O Hf O O O Be O Be O Ta Be Be O O Be Be Ta O O O O O", "tags": "0101000101110111110101010110000011101111000110111011010110100001100110101222221122222221122112121212111111122221122122211121221212122111112211111111111111111111111", "positions_angstrom": [[0.085, 1.847, 6.166], [1.075, 8.257, 9.265], [5.733, 1.923, 8.828], [2.384, 3.304, 12.14], [9.48, 2.924, 5.535], [9.494, 8.159, 6.106], [8.336, 3.964, 6.162], [8.274, 9.768, 13.659], [6.788, 7.422, 5.876], [2.804, 1.903, 13.038], [6.846, 1.131, 9.623], [0.855, 2.96, 15.018], [6.843, 3.628, 5.587], [4.448, 6.729, 13.39], [4.925, 5.269, 12.756], [6.459, 1.455, 11.197], [6.943, 2.651, 13.396], [5.3, 9.674, 11.468], [8.656, 5.58, 6.057], [6.676, 10.076, 9.267], [0.212, 9.227, 6.457], [1.325, 4.518, 12.666], [4.4, 2.756, 8.433], [0.438, 5.146, 11.494], [8.275, 7.118, 6.538], [8.57, 7.23, 9.702], [1.644, 9.123, 10.483], [4.267, 8.167, 5.094], [3.259, 9.254, 5.845], [3.869, 7.798, 8.213], [1.657, 8.867, 5.734], [5.261, 3.991, 5.848], [2.275, 2.276, 14.56], [7.814, 4.793, 14.622], [7.353, 8.42, 13.673], [4.216, 2.88, 5.223], [2.205, 8.122, 14.256], [6.967, 5.385, 15.873], [7.474, 4.19, 13.141], [3.551, 3.087, 9.716], [1.594, 2.156, 5.617], [10.28, 0.24, 5.97], [2.362, 7.375, 8.641], [4.915, 8.041, 9.441], [10.226, 1.914, 15.544], [8.092, 7.309, 8.158], [8.357, 1.604, 9.313], [10.425, 6.526, 14.965], [8.712, 3.901, 12.138], [3.715, 9.208, 7.415], [9.513, 4.623, 10.923], [7.413, 8.026, 10.538], [5.203, 6.975, 5.774], [8.552, 5.712, 10.269], [8.313, 3.641, 7.742], [7.496, 10.468, 14.962], [6.04, 8.916, 10.236], [0.012, 2.103, 7.767], [10.182, 7.559, 9.802], [4.516, 6.73, 7.213], [3.172, 1.799, 5.894], [5.078, 5.465, 5.148], [3.427, 1.845, 7.505], [2.11, 5.697, 13.337], [9.985, 3.548, 9.835], [3.462, 0.288, 5.337], [4.916, 3.97, 7.46], [0.744, 3.978, 16.316], [1.995, 0.684, 12.412], [9.313, 2.744, 8.636], [3.047, 6.685, 14.198], [0.502, 9.185, 8.075], [4.142, 5.078, 11.387], [4.442, 4.316, 21.093], [1.965, 2.561, 22.85], [4.774, 6.066, 22.904], [10.024, 2.558, 22.905], [1.966, 6.063, 22.851], [0.467, 9.849, 16.136], [1.69, 0.794, 18.85], [3.331, 9.563, 21.377], [7.214, 9.564, 22.849], [5.919, 7.812, 22.479], [0.668, 4.308, 22.48], [4.442, 0.814, 21.094], [1.914, 7.813, 20.892], [0.667, 7.809, 22.479], [5.883, 5.933, 18.722], [8.106, 9.594, 19.233], [0.67, 0.809, 22.48], [8.582, 9.562, 21.377], [7.965, 1.453, 16.988], [3.624, 4.218, 17.436], [9.694, 0.81, 21.092], [4.586, 2.406, 17.299], [7.164, 7.809, 20.892], [4.73, 9.412, 15.461], [1.965, 9.561, 22.85], [8.053, 6.281, 16.706], [7.216, 6.064, 22.852], [8.384, 6.101, 19.285], [3.056, 9.68, 19.232], [7.205, 4.364, 18.722], [3.104, 2.441, 19.289], [8.417, 2.566, 19.267], [1.568, 7.635, 18.789], [2.118, 4.238, 18.778], [3.331, 6.065, 21.378], [5.917, 0.812, 22.48], [4.773, 9.562, 22.904], [7.212, 2.561, 22.849], [3.989, 9.649, 17.29], [10.036, 5.725, 16.752], [10.025, 6.06, 22.902], [1.914, 4.312, 20.894], [5.345, 8.149, 17.802], [8.581, 2.559, 21.378], [8.582, 6.06, 21.377], [4.771, 2.565, 22.906], [0.712, 2.793, 18.58], [5.895, 2.723, 18.818], [8.87, 4.131, 17.422], [9.692, 4.308, 21.094], [5.458, 0.44, 17.875], [3.332, 2.564, 21.377], [7.164, 0.811, 20.893], [2.817, 7.924, 17.29], [5.916, 4.313, 22.481], [6.442, 8.526, 15.423], [7.162, 4.314, 20.894], [5.82, 6.536, 15.695], [1.914, 0.814, 20.892], [9.693, 7.811, 21.09], [7.116, 7.602, 18.695], [4.407, 1.572, 12.939], [3.126, 6.126, 19.198], [7.1, 1.005, 18.828], [0.534, 9.326, 19.07], [4.443, 7.814, 21.091], [10.024, 9.56, 22.904], [9.605, 9.492, 17.613], [10.16, 0.807, 18.203], [4.264, 6.311, 17.335], [7.795, 8.724, 16.974], [6.531, 5.276, 12.428], [3.193, 6.085, 15.662], [5.253, 0.626, 11.877], [0.725, 5.738, 18.443], [5.374, 2.632, 14.032], [6.299, 4.244, 16.798], [0.5, 8.326, 15.031], [7.481, 1.571, 12.366], [1.806, 10.138, 11.45], [4.777, 4.068, 13.853], [5.566, 1.957, 15.557], [6.973, 1.22, 15.715], [3.444, 3.874, 10.934], [9.736, 2.461, 17.328], [9.805, 9.143, 13.858], [2.951, 0.969, 17.2], [0.362, 3.75, 13.709], [8.365, 0.377, 12.537], [0.003, 7.694, 17.156]]}, "structure_after_r2SCAN": {"cell_angstrom": [10.5, 10.5, 28.0], "elements": "Si Si O O O O Si Si O Si Si Si O O Si O O O O O Si Si Si O Si Si O O Si Si O Si O O O O O Si Si O O O O O O O O O O O Si O Si O O O Si O O O Si O O O O O O O O Si Si O O O O O O O O Hf Hf O Hf Hf O O Hf O O Hf Hf O O O Hf O O O O O O O Hf O O Hf Hf Hf Hf O O Hf Hf O O O Hf Hf O O O O O O Hf O O Hf Hf O O O O Hf O O Hf O O O Hf O Hf O O O Be O Be O Ta Be Be O O Be Be Ta O O O O O", "tags": "0101000101110111110101010110000011101111000110111011010110100001100110101222221122222221122112121212111111122221122122211121221212122111112211111111111111111111111", "positions_angstrom": [[0.085, 1.847, 6.166], [1.098, 8.277, 9.259], [5.733, 1.923, 8.828], [2.7, 3.16, 12.243], [9.48, 2.924, 5.535], [9.494, 8.159, 6.106], [8.336, 3.964, 6.162], [8.513, 9.563, 13.668], [6.788, 7.422, 5.876], [3.146, 1.771, 13.148], [6.853, 1.118, 9.609], [1.225, 2.811, 15.101], [6.843, 3.628, 5.587], [4.804, 6.458, 13.518], [5.35, 5.002, 12.992], [6.552, 1.403, 11.216], [7.307, 2.48, 13.469], [5.383, 9.576, 11.506], [8.656, 5.58, 6.057], [6.683, 10.055, 9.275], [0.212, 9.227, 6.457], [1.599, 4.338, 12.749], [4.4, 2.756, 8.433], [0.735, 4.997, 11.562], [8.275, 7.118, 6.538], [8.622, 7.187, 9.703], [1.685, 9.156, 10.464], [4.267, 8.167, 5.094], [3.259, 9.254, 5.845], [3.869, 7.798, 8.213], [1.657, 8.867, 5.734], [5.261, 3.991, 5.848], [2.647, 2.149, 14.662], [8.332, 4.488, 14.841], [7.734, 8.155, 13.828], [4.216, 2.88, 5.223], [2.664, 7.938, 14.112], [7.471, 5.078, 16.091], [7.909, 4.003, 13.325], [3.575, 3.138, 9.72], [1.594, 2.156, 5.617], [10.28, 0.24, 5.97], [2.362, 7.375, 8.641], [4.919, 8.025, 9.441], [10.717, 1.688, 15.696], [8.092, 7.309, 8.158], [8.367, 1.605, 9.319], [10.841, 6.659, 15.36], [9.056, 3.812, 12.214], [3.715, 9.208, 7.415], [9.751, 4.591, 10.97], [7.439, 7.953, 10.528], [5.203, 6.975, 5.774], [8.754, 5.705, 10.39], [8.313, 3.641, 7.742], [8.03, 10.208, 15.124], [6.082, 8.861, 10.228], [0.012, 2.103, 7.767], [10.223, 7.571, 9.805], [4.516, 6.73, 7.213], [3.172, 1.799, 5.894], [5.078, 5.465, 5.148], [3.427, 1.845, 7.505], [2.385, 5.461, 13.54], [10.063, 3.538, 9.809], [3.462, 0.288, 5.337], [4.916, 3.97, 7.46], [1.141, 3.843, 16.371], [2.324, 0.56, 12.507], [9.313, 2.744, 8.636], [3.416, 6.468, 14.309], [0.502, 9.185, 8.075], [4.686, 4.712, 11.588], [5.13, 4.089, 21.326], [2.654, 2.333, 23.084], [5.463, 5.838, 23.138], [10.712, 2.331, 23.138], [2.654, 5.836, 23.084], [0.889, 9.256, 16.134], [2.362, 0.57, 19.063], [4.02, 9.335, 21.611], [7.902, 9.337, 23.082], [6.608, 7.584, 22.712], [1.356, 4.08, 22.713], [5.13, 0.586, 21.327], [2.602, 7.586, 21.125], [1.355, 7.582, 22.712], [6.497, 5.679, 18.92], [8.805, 9.373, 19.466], [1.358, 0.581, 22.713], [9.271, 9.334, 21.61], [8.539, 1.244, 17.188], [4.233, 4.012, 17.592], [10.382, 0.583, 21.326], [5.265, 2.221, 17.51], [7.853, 7.582, 21.125], [5.302, 9.123, 15.703], [2.654, 9.334, 23.084], [8.504, 6.035, 16.95], [7.904, 5.837, 23.085], [9.015, 5.836, 19.513], [3.836, 9.545, 19.499], [7.8, 4.134, 18.965], [3.808, 2.218, 19.516], [9.12, 2.276, 19.476], [2.111, 7.36, 19.093], [2.821, 3.992, 19.032], [4.019, 5.838, 21.611], [6.605, 0.584, 22.713], [5.462, 9.334, 23.137], [7.9, 2.334, 23.082], [4.609, 9.43, 17.544], [10.547, 5.56, 17.095], [10.713, 5.832, 23.135], [2.602, 4.085, 21.128], [5.954, 7.862, 17.96], [9.269, 2.332, 21.612], [9.27, 5.832, 21.61], [5.46, 2.338, 23.139], [1.407, 2.572, 18.677], [6.547, 2.466, 19.087], [9.449, 3.922, 17.687], [10.38, 4.08, 21.327], [6.124, 0.214, 18.038], [4.02, 2.337, 21.61], [7.852, 0.584, 21.126], [3.358, 7.731, 17.613], [6.605, 4.086, 22.714], [6.994, 8.227, 15.672], [7.85, 4.086, 21.128], [6.298, 6.198, 15.87], [2.603, 0.587, 21.126], [10.381, 7.583, 21.323], [7.747, 7.324, 18.875], [4.736, 1.419, 13.097], [3.758, 5.887, 19.432], [7.741, 0.763, 19.046], [1.311, 9.224, 19.264], [5.131, 7.586, 21.324], [10.712, 9.332, 23.137], [10.197, 9.24, 17.85], [10.898, 0.56, 18.191], [4.76, 6.117, 17.466], [8.353, 8.534, 17.206], [6.955, 5.154, 12.769], [3.588, 6.015, 15.831], [5.455, 0.502, 11.961], [1.406, 5.357, 18.626], [5.8, 2.42, 14.228], [6.877, 3.911, 17.039], [0.886, 8.246, 14.627], [7.61, 1.425, 12.352], [2.056, 10.098, 11.459], [5.184, 3.851, 14.134], [6.135, 1.711, 15.717], [7.542, 0.963, 15.912], [3.75, 3.739, 11.036], [10.355, 2.256, 17.512], [10.09, 9.09, 13.549], [3.583, 0.736, 17.401], [0.651, 3.533, 13.784], [8.311, 0.148, 12.562], [0.271, 7.354, 18.042]]}, "run_times": ["melt and quench of 2 cells with the learned potential PET-MAD, 64 runs (163 atoms): 3,108 to 7,064 s each on 4 vCPUs (AMD EPYC).", "r²SCAN relaxation, 128 runs (163 atoms): 104 to 1,560 s each on 16 vCPUs (AMD EPYC, Intel Xeon).", "HSE06 single point, 4 runs (163 atoms): 369 to 661 s each on 16 vCPUs (AMD EPYC, Intel Xeon)."]}